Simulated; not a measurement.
{"film": "amorphous In–Sn oxide (In:Sn = 1:1)", "defect": "an oxygen vacancy", "method": "Plane-wave PAW DFT in our DFT code, at the one k-point (¼, ¼, ¼) and at the film's own fixed lattice. r²SCAN found the structures, with the middle of a smooth cutoff at 330 eV in the searches and then at 540 eV. HSE06, DD-PBE0 and HISS are single points at those structures, at 510 eV. DD-PBE0 has 1/ε∞ = 0.252 of exact exchange, by the film's calculated ε∞, and HISS is a double range-separated hybrid. An even number of electrons was relaxed without spin, and then tested for a lower magnetic state in r²SCAN, but in the hybrids only at saddles with a narrow gap. \"HSE06, relaxed\" is no single point, but has each structure converged again in HSE06. At each charge DFT relaxed starting structures about the site, and for a full shell that stayed there a learned potential proposed more. The lowest form at the site was taken, which needn't be the lowest in the cell. Where hops were searched, it then settled, step by step, into any lower minimum that it reaches with its electrons kept, either over less than 0.2 eV or, if that minimum is no hop away, by a way no higher than its lowest hop. Values are for the settled form unless they say otherwise. A vacancy lies at that O site of the perfect film which is left over when all O are matched to those by the least movement, so it can move while trapped electrons stay on some of the same metals. An ionised one often settles at another site, and its main level then includes that move. Annealing, which wasn't done, would let an ionised one find lower sites and the glass close up further about it, and so raise its levels. Where no other start held two electrons, some moved metals or an O by 1 to 3 Å to make room for them, and how fast such a form arises is unknown. A formation energy has the Fermi level at the conduction edge, counts O from ½O₂ and H from ½H₂ at rest, and has Kumagai and Oba's correction for a charge's images. A level (q/q′) is the Fermi level at which those charges tie. Levels are counted from the same method's conduction edge in the perfect cell, with its atoms at rest, so a negative one is in the gap and a positive one in the band. A hop moves an O or H by over 1.5 Å to another site, or changes what an H is bonded to. It keeps any trapped electrons at every minimum and saddle on its way, and in r²SCAN has a barrier back of at least 0.15 eV. Its barrier is r²SCAN's highest saddle over the start, with no zero-point energy or correction for images. Where it has several, those within 0.1 eV of that one were tested too, and some lower ones, as where its prefactor is large. Its rate adds the waiting time over any of them that lengthens the wait by a quarter or more in some method. An untested one may still be the slowest. A rate is along that one way, and counts no time in any minimum but the start. A hop's end may fall further. A single hop may be undone, so these aren't the activation energies of diffusion. Rates are from harmonic transition-state theory with quantum modes and no thermal expansion, times Skodje and Truhlar's tunnelling factor for a parabolic barrier. A prefactor is one saddle's rate divided by exp(−barrier/kT), so it includes the zero-point energy, which the barrier leaves out. Every method's rate has r²SCAN's prefactor, in which any other mode within 15 cm⁻¹ of zero counts as 15. A site that has no such form, as one that traps nothing, has no value. A hop is a site's lowest of its sort in r²SCAN, even where the defect would sooner ionise. A site has no value where none of that sort was converged, and may have none where its search suggests a lower one, so those that have one needn't be typical. Nor has it one in a method in which the hop is shallow, with a filled level at its start or a counted saddle over the conduction edge or within 0.3 eV of it. Two sites of a cell that give the same values, as where they lead to one form, count once. Each quantity is over the sites that have it in all the methods shown, and a method that lacks over a fifth of its sites isn't shown. Sites are grouped by the metals about the vacant site, the hydroxyl's O or the hydride, and for a level about the O that was taken out.", "film's_making": "The film is modelled by 6 cubic and periodic cells of 154 atoms, with no surface and no hydrogen of their own. They're fully oxidised (In at +3, Sn at +4), so no cation dopes them, and they have no carriers. A learned potential cooled each from a melt, at 30 K/ps from 1,900 to 700 K, at no pressure. Its cations began mixed at random, and cells so small can't show whether they would separate. 1 more of this film's cells was dropped for beginning to crystallise. r²SCAN relaxed the cells to zero pressure, though a cube keeps a shear stress, mostly of 1 to 2 GPa, and aged them: it put a vacancy (neutral, and +2) or a proton at each O, or a hydride beside each metal atom, relaxed, undid that and relaxed again, and kept forms that were over 0.04 eV lower with no O–O or metal–metal bond. A wider search can still find lower ones. A sputtered or ALD film isn't made so, and its structure may differ.", "known_errors": {"levels": "A random sample of defects was repeated, across some tens of amorphous oxides of In or Sn with various other cations. At the same structures, 34 r²SCAN levels differed in VASP by 0.03 eV, and 70 formation energies by 0.05 (root mean squares; 2 and 4% of the gap). From each method's conduction edge, 136 levels lay on average 0.53 eV higher in r²SCAN than in the RPA with G₀W₀'s edge, and 0.38 higher in HSE06 (20 and 14% of G₀W₀'s gap). DD-PBE0's and HISS's differed from the RPA's by 2 and 4% of it (root mean squares), though their gaps are 19 and 23% wider. None of those was a one-electron level, or that of a hydroxyl's own search. The following tests are of the same methods in amorphous In–Ga–Zn oxides, and not in this film. At 34 sites r²SCAN's search was repeated with twice the effort and another seed. Of their 60 forms, 49 kept their energy within 0.05 eV. Seven came out lower, by up to 0.4 eV (about 30% of r²SCAN's gap), and four higher, by up to 0.75. Forms in five compositions were relaxed again in cells eight times as large, in r²SCAN at the lower cutoff and with no new search. Some bare vacancies then gave their electrons to the band, and fell by 0.4 to 1.5 eV (30% of r²SCAN's gap or more), so the small cell can hold forms that a film wouldn't. They were all three neutral ones whose filled level lay within 0.3 eV of the conduction edge, three of 13 from there to 0.7, and seven of nine at +1 within 0.6, but none of 13 deeper forms. With electrons kept at the defect, 39 levels moved by 0.05 eV (root mean square; 4% of that gap), and 81 formation energies by 0.06, but 20 others, in which more than five atoms move over 0.5 Å, by 0.18 (15%). Where the ionised vacancy barely stays at its site, how far it settles depends on the search. ", "hops": "A random sample of defects was repeated, across some tens of amorphous oxides of In or Sn with various other cations. At the same structures, 55 r²SCAN barriers differed in VASP by 0.04 eV (root mean square; 5% of their mean). Against the RPA at the same structures, 227 barriers differed by 14% of their mean in r²SCAN, 8% in HSE06, 7% in DD-PBE0 and 18% in HISS (root mean squares). On average r²SCAN's were 7% lower, and HISS's 7% higher. The following tests are of the same methods in amorphous In–Ga–Zn oxides, and not in this film. At 34 sites r²SCAN's search was repeated with twice the effort and another seed. Of their 50 lowest barriers, 37 stayed within 0.05 eV. The rest moved by a median of 24%, and three several-fold, mostly as the defect began in another form. At the full cutoff and with opposite finite differences, 12 hops' r²SCAN prefactors moved by 0.08 of a decade (root mean square; 20%), but the harmonic approximation itself wasn't tested. Converged again in cells eight times as large, in r²SCAN at the lower cutoff, 61 barriers moved by 0.10 eV (root mean square; 12% of their mean), and most where the defect rearranges the film widely. Nine more had saddles whose filled level lay over r²SCAN's conduction edge or within 0.3 eV of it, and at least four of those ionised. Even with their electrons kept at the defect, the nine fell by 25% on average (17% in HSE06 at those structures), and two by over 75%. "}, "lab_check": {"levels": "Nothing that this method gives for defects in this film has been checked against measurements. Against six measured amorphous oxides with Sn or Mg, HSE06's gaps were on average 31% too narrow, and HISS's and DD-PBE0's 12 and 15% off (root mean squares). What follows is of the same method in oxides of In, Ga and Zn alone. We found no measured thermodynamic level or formation energy of this defect in an amorphous film, so those and their trends with composition are unchecked. In crystalline ZnO, each method makes the vacancy deep, with no stable +1 charge, as is observed. Its filled level's depth there was 32% (1.0 eV) less than its absorption peak's energy in HSE06, which misses our bar of 0.8 eV, and 9 to 11% less in DD-PBE0 and HISS. With no bar set, 53 neutral vacancies' filled levels in amorphous InGaZnO₄ were compared with the mean optical depths of states in two sorts of transistor, which were put down to vacancies only by comparison with DFT. On average HSE06's were 17 and 31% too shallow, DD-PBE0's 36 and 13% too deep, and HISS's within 15%. HSE06's gap of amorphous InGaZnO₄ is 21% under measured ones, and DD-PBE0's and HISS's are 8 to 9% over.", "hops": "Nothing that this method gives for defects in this film has been checked against measurements. Against six measured amorphous oxides with Sn or Mg, HSE06's gaps were on average 31% too narrow, and HISS's and DD-PBE0's 12 and 15% off (root mean squares). What follows is of the same method in oxides of In, Ga and Zn alone. We found no measured barrier or rate that is known to be this defect's, so these values are unchecked. Models of films' anneals and transistors' drift that were built on like calculations have missed their tests against measurements."}, "density_g/cm³": 6.7, "sites": "12 in 6 cells, each chosen at random, apart from its cell's others", "of_which_are_in_a_lower_form_of_their_cell,_to_which_the_defect_led,_and_needn't_be_typical": 1, "mean_gap_eV": {"r²SCAN": 1.06, "HSE06": 2.05, "DD-PBE0": 2.76, "HISS": 3.03, "HSE06, relaxed": 2.12}, "sites_that_trap_no_further_electrons_in_r²SCAN,_which_alone_searched_them": 0, "other_sites_by_their_stable_charge_at_the_conduction_edge,_before_any_hop": {"r²SCAN": {"+2": 12}, "HSE06": {"+2": 10, "0": 2}, "DD-PBE0": {"0": 7, "+2": 5}, "HISS": {"+2": 6, "0": 6}, "HSE06, relaxed": {"+2": 8, "0": 2}}, "sites_whose_lowest_way_out_found_in_r²SCAN_is_to_ionise,_by_charge": {"0": 11}, "the level (+2/0) from the conduction edge, in eV": {"sites": 10, "mean": {"r²SCAN": 0.52, "HSE06": 0.4, "DD-PBE0": 0.09, "HISS": 0.1, "HSE06, relaxed": 0.36}, "standard_deviation": {"r²SCAN": 0.35, "HSE06": 0.37, "DD-PBE0": 0.37, "HISS": 0.44, "HSE06, relaxed": 0.37}, "least": {"r²SCAN": 0.05, "HSE06": -0.05, "DD-PBE0": -0.36, "HISS": -0.48, "HSE06, relaxed": -0.1}, "most": {"r²SCAN": 1.24, "HSE06": 1.12, "DD-PBE0": 0.81, "HISS": 0.87, "HSE06, relaxed": 1.05}, "HSE06's_mean_by_the_metals": {"In2Sn": "0.41 at 4 sites", "InSn2": "0.58 at 3 sites"}, "note": "At 1 of those 10 sites it rests on a form that is shallow in r²SCAN, with a filled level over the conduction edge or within 0.3 eV of it, and half or more of such forms ionised in a larger cell of an In–Ga–Zn oxide."}, "the level (+2/0) from the conduction edge once each charge has made the most downhill of its lowest few hops, if any, in eV": {"sites": 11, "mean": {"r²SCAN": 0.67, "HSE06": 0.53, "DD-PBE0": 0.22, "HISS": 0.21, "HSE06, relaxed": 0.48}, "standard_deviation": {"r²SCAN": 0.2, "HSE06": 0.23, "DD-PBE0": 0.24, "HISS": 0.31, "HSE06, relaxed": 0.24}, "least": {"r²SCAN": 0.41, "HSE06": 0.23, "DD-PBE0": -0.08, "HISS": -0.23, "HSE06, relaxed": 0.2}, "most": {"r²SCAN": 0.99, "HSE06": 0.91, "DD-PBE0": 0.61, "HISS": 0.7, "HSE06, relaxed": 0.87}, "HSE06's_mean_by_the_metals": {"In2Sn": "0.43 at 5 sites", "InSn2": "0.61 at 3 sites"}, "note": "At 2 of those 11 sites it rests on a form that is shallow in r²SCAN, with a filled level over the conduction edge or within 0.3 eV of it, and half or more of such forms ionised in a larger cell of an In–Ga–Zn oxide."}, "the level (+2/0) from the conduction edge with both charges at the chosen site, before any settling elsewhere, in eV": {"sites": 10, "mean": {"r²SCAN": 0.3, "HSE06": 0.15, "DD-PBE0": -0.17, "HISS": -0.21, "HSE06, relaxed": 0.11}, "standard_deviation": {"r²SCAN": 0.26, "HSE06": 0.27, "DD-PBE0": 0.27, "HISS": 0.3, "HSE06, relaxed": 0.26}, "least": {"r²SCAN": -0.24, "HSE06": -0.35, "DD-PBE0": -0.67, "HISS": -0.69, "HSE06, relaxed": -0.37}, "most": {"r²SCAN": 0.72, "HSE06": 0.59, "DD-PBE0": 0.27, "HISS": 0.24, "HSE06, relaxed": 0.55}, "HSE06's_mean_by_the_metals": {"In2Sn": "-0.03 at 4 sites", "InSn2": "0.32 at 3 sites"}, "note": "At 1 of those 10 sites it rests on a form that is shallow in r²SCAN, with a filled level over the conduction edge or within 0.3 eV of it, and half or more of such forms ionised in a larger cell of an In–Ga–Zn oxide."}, "the formation energy at charge +2, in eV": {"sites": 11, "mean": {"r²SCAN": 2.12, "HSE06": 2.15, "DD-PBE0": 2.79, "HISS": 3.21, "HSE06, relaxed": 2.23}, "standard_deviation": {"r²SCAN": 0.71, "HSE06": 0.7, "DD-PBE0": 0.7, "HISS": 0.73, "HSE06, relaxed": 0.69}, "least": {"r²SCAN": 1.08, "HSE06": 1.17, "DD-PBE0": 1.82, "HISS": 2.2, "HSE06, relaxed": 1.31}, "most": {"r²SCAN": 3.26, "HSE06": 3.41, "DD-PBE0": 4.05, "HISS": 4.65, "HSE06, relaxed": 3.47}, "HSE06's_mean_by_the_metals": {"In2Sn": "1.80 at 4 sites", "In2Sn2": "2.47 at 3 sites", "InSn3": "2.15 at 3 sites"}}, "the formation energy at charge 0, in eV": {"sites": 11, "mean": {"r²SCAN": 3.19, "HSE06": 2.98, "DD-PBE0": 3.01, "HISS": 3.45, "HSE06, relaxed": 2.98}, "standard_deviation": {"r²SCAN": 0.53, "HSE06": 0.54, "DD-PBE0": 0.55, "HISS": 0.59, "HSE06, relaxed": 0.55}, "least": {"r²SCAN": 2.13, "HSE06": 1.87, "DD-PBE0": 1.89, "HISS": 2.3, "HSE06, relaxed": 1.86}, "most": {"r²SCAN": 3.85, "HSE06": 3.58, "DD-PBE0": 3.61, "HISS": 4.06, "HSE06, relaxed": 3.59}, "HSE06's_mean_by_the_metals": {"In2Sn": "2.73 at 5 sites", "InSn2": "3.04 at 3 sites"}, "note": "At 2 of those 11 sites it rests on a form that is shallow in r²SCAN, with a filled level over the conduction edge or within 0.3 eV of it, and half or more of such forms ionised in a larger cell of an In–Ga–Zn oxide."}, "the trapped electrons' Kohn–Sham level, where it's the highest filled one, at charge 0, from the conduction edge, in eV": {"sites": 11, "mean": {"r²SCAN": -0.47, "HSE06": -0.97, "DD-PBE0": -1.63, "HISS": -1.48, "HSE06, relaxed": -1.1}, "standard_deviation": {"r²SCAN": 0.24, "HSE06": 0.3, "DD-PBE0": 0.31, "HISS": 0.36, "HSE06, relaxed": 0.28}, "least": {"r²SCAN": -0.93, "HSE06": -1.55, "DD-PBE0": -2.23, "HISS": -2.2, "HSE06, relaxed": -1.69}, "most": {"r²SCAN": -0.12, "HSE06": -0.53, "DD-PBE0": -1.17, "HISS": -0.93, "HSE06, relaxed": -0.71}, "HSE06's_mean_by_the_metals": {"In2Sn": "-0.94 at 5 sites", "InSn2": "-1.18 at 3 sites"}, "note": "It leaves out any site whose level is buried in the valence band in one of these methods, and so may be too shallow. At 2 of those 11 sites it rests on a form that is shallow in r²SCAN, with a filled level over the conduction edge or within 0.3 eV of it, and half or more of such forms ionised in a larger cell of an In–Ga–Zn oxide."}, "the barrier of the lowest hop found at charge +2 (the vacancy moves), in eV": {"sites": 10, "mean": {"r²SCAN": 0.6, "HSE06": 0.64, "DD-PBE0": 0.64, "HISS": 0.74, "HSE06, relaxed": 0.64}, "standard_deviation": {"r²SCAN": 0.21, "HSE06": 0.26, "DD-PBE0": 0.26, "HISS": 0.37, "HSE06, relaxed": 0.27}, "least": {"r²SCAN": 0.3, "HSE06": 0.29, "DD-PBE0": 0.29, "HISS": 0.31, "HSE06, relaxed": 0.29}, "most": {"r²SCAN": 1.04, "HSE06": 1.07, "DD-PBE0": 1.08, "HISS": 1.3, "HSE06, relaxed": 1.07}, "HSE06's_mean_by_the_metals": {"In2Sn2": "0.47 at 3 sites", "InSn3": "0.74 at 3 sites"}}, "log10 of the rate per second of the lowest hop found at charge +2 (the vacancy moves), at 100 °C": {"sites": 9, "mean": {"r²SCAN": 5.0, "HSE06": 4.4, "DD-PBE0": 4.3, "HISS": 2.8, "HSE06, relaxed": 4.2}, "standard_deviation": {"r²SCAN": 3.4, "HSE06": 3.3, "DD-PBE0": 3.3, "HISS": 4.4, "HSE06, relaxed": 3.3}}, "log10 of the rate per second of the lowest hop found at charge +2 (the vacancy moves), at 250 °C": {"sites": 9, "mean": {"r²SCAN": 7.3, "HSE06": 6.9, "DD-PBE0": 6.8, "HISS": 5.7, "HSE06, relaxed": 6.8}, "standard_deviation": {"r²SCAN": 2.6, "HSE06": 2.4, "DD-PBE0": 2.4, "HISS": 3.0, "HSE06, relaxed": 2.4}}, "log10 of the rate per second of the lowest hop found at charge +2 (the vacancy moves), at 400 °C": {"sites": 9, "mean": {"r²SCAN": 8.6, "HSE06": 8.2, "DD-PBE0": 8.2, "HISS": 7.4, "HSE06, relaxed": 8.2}, "standard_deviation": {"r²SCAN": 2.1, "HSE06": 1.9, "DD-PBE0": 1.9, "HISS": 2.3, "HSE06, relaxed": 1.9}}}